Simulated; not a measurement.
{"formula": "Ca2RuIrGe2", "space_group": "Ibam", "property": "Bader charges", "method": {"name": "r²SCAN, with Bader's analysis of the density", "program": "our DFT code", "known_error": "In our tests on over 100 crystals, our DFT code's and VASP's mean charges of an element differed by 0.01 e in the median, and by about 0.3 e at most, in perchlorates, where our DFT code's match a calculation with all the electrons."}, "notes": ["A Bader charge is not an oxidation state: in a salt it's usually smaller, and in an alloy it also counts how the atoms share the space.", "Our own script averages the atoms' charges, and gives any maximum of the density on a bond between two like atoms of a non-metal or metalloid to those atoms.", "Electrons between the atoms, as in an electride, count as an atom's unless the density has a maximum there.", "The values leave out spin–orbit coupling."], "values": {"mean_charges_e": {"Ca": 1.35, "Ru": -0.62, "Ir": -1.05, "Ge": -0.52}, "mean_basin_volumes_Å3": {"Ca": 14.8, "Ru": 19.3, "Ir": 22.0, "Ge": 25.8}}, "structure": {"cell": {"a": 6.032, "b": 13.479, "c": 6.029}, "sites": [["Ca", "8j", 0.2462, 0.3407, 0], ["Ru", "4a", 0, 0, 0.25], ["Ir", "4b", 0.5, 0, 0.25], ["Ge", "8j", 0.2431, 0.0967, 0]], "relaxed_in": "r²SCAN", "starting_structure": "a calculated one from the Alexandria database"}, "ground_state": {"method": "r²SCAN", "program": "our DFT code", "energy_above_hull_meV_per_atom": 9, "magnetic_order": "none"}, "run_times": {"this_property": ["Our DFT code, r²SCAN single point with Bader charges (12 atoms, 432 k-points): 19 s on 16 vCPUs (AMD EPYC)."]}}